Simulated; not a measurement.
{"formula": "Sr2AlTaO6", "space_group": "Fm-3m", "property": "infrared spectrum", "method": {"name": "r²SCAN, from the harmonic vibrations at Γ and the Born charges", "program": "dft", "known_error": "In our tests of r²SCAN on 200 measured infrared and Raman lines of 41 crystals, half of the frequencies were within 1.6% and nine in ten within 7%, soft ones worst, but no intensity was compared with a measurement."}, "notes": ["By symmetry, the optical modes are A1g + Eg + 2T2g, seen in Raman spectra alone; 4T1u, seen in infrared spectra alone; and T1g + T2u, seen in neither.", "The lines are at their harmonic, transverse frequencies. Stability away from Γ wasn't calculated. Intensities are areas, averaged over directions and for a mole of the formula as it's written. A relative one has the largest as 100, and is null where symmetry forbids the line. Only the main shares of the kinetic energy are given. A line with no motion named may still stretch bonds.", "The values leave out spin–orbit coupling.", "The remaining notes are on the crystal's structure and ground state.", "In a wide-gap oxide of Ti, V, Nb, Ta, Mo or W, the gap in r²SCAN is typically 0 to 15% below the measured edge of absorption, by our tests.", "With spin–orbit coupling a gap in r²SCAN is usually too narrow, so it needn't be nearer the real one than the gap without."], "structure": {"cell": {"a": 7.787}, "sites": [["Sr", "8c", 0.25, 0.25, 0.25], ["Al", "4a", 0, 0, 0], ["Ta", "4b", 0.5, 0.5, 0.5], ["O", "24e", 0.2457, 0, 0]], "relaxed_in": "r²SCAN", "starting_structure": "a calculated one from the Materials Cloud three-dimensional crystals database, as copied in the data set Massive Atomic Diversity"}, "values": {"infrared_active_lines": 4, "strongest_line_cm-1": 278, "its_intensity_km_per_mol": 5084, "total_intensity_km_per_mol": 10469, "highest_polar_longitudinal_frequency_cm-1": 778, "lines": [{"frequency_cm-1": 47, "symmetry": "T1g", "relative_intensity": null, "raman_active": false, "kinetic_energy": "O 100%"}, {"frequency_cm-1": 143, "symmetry": "T2g", "relative_intensity": null, "raman_active": true, "kinetic_energy": "Sr 100%"}, {"frequency_cm-1": 145, "symmetry": "T1u", "relative_intensity": 22, "raman_active": false, "kinetic_energy": "Sr 63%, Ta 19%, O 17%"}, {"frequency_cm-1": 278, "symmetry": "T1u", "relative_intensity": 100, "raman_active": false, "kinetic_energy": "O 63%, Ta 36%"}, {"frequency_cm-1": 288, "symmetry": "T2u", "relative_intensity": null, "raman_active": false, "kinetic_energy": "O 100%"}, {"frequency_cm-1": 428, "symmetry": "T1u", "relative_intensity": 40, "raman_active": false, "kinetic_energy": "Al 93%", "motion": "stretches Al–O"}, {"frequency_cm-1": 465, "symmetry": "T2g", "relative_intensity": null, "raman_active": true, "kinetic_energy": "O 100%"}, {"frequency_cm-1": 586, "symmetry": "Eg", "relative_intensity": null, "raman_active": true, "kinetic_energy": "O 100%", "motion": "stretches Ta–O and Al–O"}, {"frequency_cm-1": 645, "symmetry": "T1u", "relative_intensity": 44, "raman_active": false, "kinetic_energy": "O 98%", "motion": "stretches Ta–O"}, {"frequency_cm-1": 868, "symmetry": "A1g", "relative_intensity": null, "raman_active": true, "kinetic_energy": "O 100%", "motion": "stretches Ta–O and Al–O"}]}, "ground_state": {"method": "r²SCAN", "program": "dft", "energy_above_hull_meV_per_atom": 0, "magnetic_order": "none"}, "notes_on_the_results": {"notes": ["The Born charges, as means over directions and each element's atoms, are 2.55 for Sr, 3.93 for Al, 6.05 for Ta and −2.52 for O. A flat surface's strongest phonon polariton, at which the permittivity is −1, lies at 741 cm⁻¹."]}, "run_times": {"this_property": ["r²SCAN DFPT Γ-point phonons, permittivity and Born charges with their ground state (10 atoms, 4×4×4 k-mesh, 4×4×4 k-mesh for the density and further k-points of its own for the field's response): 31 s on 4 vCPUs (AMD EPYC)."]}}